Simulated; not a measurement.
{"formula": "YCuSi", "space_group": "P6_3/mmc", "property": "plasma frequency and Fermi velocity", "method": {"name": "r²SCAN", "program": "Our DFT code and BoltzTraP2 26.3.1", "known_error": "In our tests on 28 metals, its plasma frequencies missed the measured ones by 13% in the median and were mostly too high, most of all in the magnets Fe and FeSn, at 1.7 and 2.6 times the measured."}, "notes": ["BoltzTraP2 interpolated the bands from 2392 irreducible k-points. The sums over the Fermi surface are at 300 K, without spin–orbit coupling. The plasma frequency is Drude's, unscreened. All electrons are taken to have one mean free path λ, which isn't calculated. Correlations that make electrons heavier are left out."], "caution": "Some of these results are doubtful; see the notes after them.", "structure": {"cell": {"a": 4.098, "c": 7.679}, "sites": [["Y", "2a", 0, 0, 0], ["Cu", "2c", "1/3", "2/3", 0.25], ["Si", "2d", "1/3", "2/3", 0.75]], "relaxed_in": "r²SCAN", "starting_structure": "a measured one from the Crystallography Open Database"}, "values": {"plasma_frequency_eV": 2.85, "rms_fermi_velocity_1e5_m_per_s": 3.62, "resistivity_times_mean_free_path_1e-16_ohm_m2": 27.1, "lowest_plasma_frequency_eV": 2.11, "highest_plasma_frequency_eV": 3.16, "resistivity_times_mean_free_path_along_best_axis_1e-16_ohm_m2": 24.6, "resistivity_times_mean_free_path_along_worst_axis_1e-16_ohm_m2": 34.0}, "ground_state": {"method": "r²SCAN", "program": "our DFT code", "energy_above_hull_meV_per_atom": 0, "magnetic_order": "none"}, "notes_on_the_results": {"notes": ["The plasma frequency is 3.16 eV in the ab plane and 2.11 along c, with a root mean square of 2.85.", "The resistivity times λ is 24.6 × 10⁻¹⁶ Ω m² in the ab plane and 34.0 along c, with a harmonic mean of 27.1.", "These figures aren't quite converged: between the two densest k-meshes that were used, the lowest, the middle and the highest plasma frequency differ by 0.28, 0.01 and 0.01 eV, and their root mean square by 3%.", "The remaining notes are on the crystal's structure and ground state.", "An estimate puts this formula's other structure higher. It rests on a stored DFT result in ABINIT's r²SCAN, shifted by a fit to the scale of our DFT code's r²SCAN. Only the shift depends on a structure that a learned potential relaxed."]}, "run_times": {"this_property": ["Our DFT code, r²SCAN single point with band energies, 2 runs (6 atoms, 500 k-points): 11 s (bands at 64 k-points) and 12 s (bands at 150 k-points) on 4 vCPUs (Intel Xeon).", "Our DFT code, r²SCAN single point with band energies, 8 runs (6 atoms, 500 k-points): from 4 s (bands at 364 k-points) to 25 s (bands at 1,196 k-points) on 16 vCPUs, summing to 71 s.", "BoltzTraP2, band interpolation and Boltzmann transport, 5 runs (6 atoms, 7 bands): from 6 s (64 irreducible k-points) to 42 s (2,392 irreducible k-points) on 4 vCPUs (Intel Xeon), summing to 75 s.", "Together these used 25 vCPU-minutes."]}}